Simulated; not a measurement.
{"formula": "Ba8As5Cl", "space_group": "I-4", "property": "band gap", "method": {"name": "HSE06, without phonons or spin–orbit coupling, but for the values that name the coupling", "program": "dft", "known_error": "In our tests on 150 semiconductors to which it gave 1 to 4 eV, HSE06 missed the measured gap by 0.3 eV on average, and was up to about 1 eV too narrow in ionic ones."}, "notes": ["In our tests on 16 gaps under 4 eV, HSE06 with the coupling was 0.2 eV narrower than measured on average, and it can be 1 eV narrower in an ionic crystal."], "values": {"band_gap_eV": 1.66, "gap_type": "direct", "valence_top_at": "Γ", "conduction_bottom_at": "Γ", "least_direct_gap_eV": 1.66, "band_gap_with_spin_orbit_eV": 1.59}, "structure": {"cell": {"a": 9.909, "c": 9.901}, "sites": [["Ba", "8g", 0.0686, 0.3135, 0.9348], ["Ba", "8g", 0.0745, 0.1738, 0.3064], ["As", "2a", 0, 0, 0], ["As", "8g", 0.1292, 0.2465, 0.6229], ["Cl", "2c", 0, 0.5, 0.25]], "relaxed_in": "r²SCAN+rVV10", "starting_structure": "a calculated one, made by putting other elements into a structure from the Materials Project or the Crystallography Open Database and relaxing it with the learned potential PET-OMat"}, "ground_state": {"method": "r²SCAN+rVV10", "program": "dft", "energy_above_hull_meV_per_atom": 0, "band_gap_eV": 1.34, "magnetic_order": "none"}, "notes_on_the_results": {"notes": ["The gap with spin–orbit coupling is HSE06's, less the 0.07 eV that the coupling takes from the gap in r²SCAN on this structure."]}, "run_times": {"this_property": ["HSE06 single point (14 atoms, 32 k-points): 46 s on 16 vCPUs (Intel Xeon).", "r²SCAN single point, 2 runs (14 atoms): 17 s (3×3×3 k-mesh) and 31 s (96 k-points) on 4 vCPUs (Intel Xeon).", "r²SCAN single point with band energies (14 atoms, 3×3×3 k-mesh, bands at 34 k-points): 26 s on 16 vCPUs (AMD EPYC).", "r²SCAN single point with band energies (14 atoms, 3×3×3 k-mesh, bands at 3 k-points): 17 s on 4 vCPUs (Intel Xeon).", "r²SCAN+SOC single point with band energies (14 atoms, 3×3×3 k-mesh, with a search for the band edges over many further k-points): 74 s on 16 vCPUs (Intel Xeon).", "Together these used 43 vCPU-minutes.", "Of these, the runs added for a study of the band edges with spin–orbit coupling (methods run: r²SCAN, r²SCAN+SOC) used 31 vCPU-minutes.", "A calculation may also rest on runs that weren't added for it."]}}